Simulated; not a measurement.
{"series": "Knocking Mo, kicked with any ligands of its own, off bare Mo(100), along the normal, after a modification (2 in the cell, or 2.5 per nm²)", "what_changes": "the modifier, and with it the site", "about": "These values are gathered from the members' own records, and the series may have further members that aren't given here. A pair of members is compared in the methods that have both. The methods disagree on it if two put it in opposite orders, each by more than any stated margin, and it's otherwise too close to tell if one is within that margin. Signs are counted likewise. A percentage is null where the mean size is within the margin. Agreement between methods doesn't show that they're right.", "quantities": [{"quantity": "the least kick that takes it off, in eV", "methods_and_checks": ["Molecular dynamics in r²SCAN in VASP, on few k-points, with each threshold found to within 3%. Where surfaces are compared, each has one site, chosen for its few bonds to the host, and beside a foreign atom if any is. It needn't be the easiest site. A group's atoms all get the same velocity, and the threshold for a recoil of just one of them could be quite different. A sample was searched again in other functionals. Three thresholds in r²SCAN were checked against electron-beam damage. A threshold's largest part is the energy to free an atom, which was checked by 24 elements' cohesive energies, without zero-point or spin–orbit terms. In r²SCAN those are a mean of 0.36 eV (6%) off, and the differences between elements 0.51 eV (25%), of which 94% have the right sign. The three thresholds meet the marks that were set beforehand, but those differences miss theirs, of 20%, so a comparison between elemental solids is rough."], "members": [{"member": "added F: Mo from atom 55, with 10 bonds to F and Mo", "note": "It probably has to squeeze past another atom.", "r²SCAN": 7.1}, {"member": "added N: Mo from atom 50, with 11 bonds to Mo and N", "note": "Its own record lists doubts.", "r²SCAN": 6.61}, {"member": "added S: Mo from atom 32, with 10 bonds to Mo and S", "r²SCAN": 6.86}]}, {"quantity": "the frozen removal energy, in eV", "methods_and_checks": ["In VASP, on few k-points. The energy to take the kicked atoms far away with every atom frozen, theirs and the slab's, as single points on the r²SCAN structure. The slab and the free atoms are each neutral, and each the lowest that a few starting spins led to. The other methods start from r²SCAN's electronic states, and only rVV10 has long-range dispersion. Nothing relaxes, so it's more than a desorption energy. It can't be measured."], "members": [{"member": "added F: Mo from atom 55, with 10 bonds to F and Mo", "r²SCAN": 7.15, "r²SCAN+rVV10": 7.55, "PBEsol": 8.71, "RPBE": 6.78}, {"member": "added N: Mo from atom 50, with 11 bonds to Mo and N", "note": "Its own record lists doubts.", "r²SCAN": 6.83, "r²SCAN+rVV10": 7.23, "PBEsol": 8.48, "RPBE": 6.56}, {"member": "added S: Mo from atom 32, with 10 bonds to Mo and S", "r²SCAN": 6.57, "r²SCAN+rVV10": 6.97, "PBEsol": 8.27, "RPBE": 6.44}], "agreement": {"margin": 0.1, "all methods": {"on_each_member's_sign": {"agree": 3, "disagree": 0}, "on_each_pair's_order": {"agree": 3, "disagree": 0}}, "r²SCAN+rVV10 against r²SCAN": {"on_each_member's_sign": {"agree": 3, "disagree": 0}, "on_each_pair's_order": {"agree": 3, "disagree": 0}, "mean_difference": 0.4, "mean_absolute_difference_as_percent_of_the_mean_size": 5.8, "mean_absolute_difference_in_changes_between_members_as_percent_of_their_mean_size": 0.0}, "PBEsol against r²SCAN": {"on_each_member's_sign": {"agree": 3, "disagree": 0}, "on_each_pair's_order": {"agree": 3, "disagree": 0}, "mean_difference": 1.64, "mean_absolute_difference_as_percent_of_the_mean_size": 23.9, "mean_absolute_difference_in_changes_between_members_as_percent_of_their_mean_size": 24.1}, "RPBE against r²SCAN": {"on_each_member's_sign": {"agree": 3, "disagree": 0}, "on_each_pair's_order": {"agree": 3, "disagree": 0}, "mean_difference": -0.257, "mean_absolute_difference_as_percent_of_the_mean_size": 3.7, "mean_absolute_difference_in_changes_between_members_as_percent_of_their_mean_size": 41.4}}}]}